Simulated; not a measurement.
{"formula": "HfZr3Al8", "space_group": "R3m", "property": "plasma frequency and Fermi velocity", "method": {"name": "r²SCAN", "program": "The DFT code and BoltzTraP2 26.3.1", "known_error": "In our tests on 28 metals, its plasma frequencies missed the measured ones by 13% in the median and were mostly too high, most of all in the magnets Fe and FeSn, at 1.7 and 2.6 times the measured."}, "notes": ["BoltzTraP2 interpolated the bands from 1943 irreducible k-points. The sums over the Fermi surface are at 300 K, without spin–orbit coupling. The plasma frequency is Drude's, unscreened. All electrons are taken to have one mean free path λ, which isn't calculated. Correlations that make electrons heavier are left out."], "values": {"plasma_frequency_eV": 1.67, "rms_fermi_velocity_1e5_m_per_s": 3.3, "resistivity_times_mean_free_path_1e-16_ohm_m2": 66.7, "lowest_plasma_frequency_eV": 1.66, "highest_plasma_frequency_eV": 1.67, "resistivity_times_mean_free_path_along_best_axis_1e-16_ohm_m2": 66.6, "resistivity_times_mean_free_path_along_worst_axis_1e-16_ohm_m2": 66.7}, "structure": {"cell": {"a": 5.294, "c": 25.908}, "sites": [["Hf", "3a", 0, 0, 0], ["Zr", "3a", 0, 0, 0.1249], ["Zr", "3a", 0, 0, 0.4998], ["Zr", "3a", 0, 0, 0.6255], ["Al", "3a", 0, 0, 0.3126], ["Al", "3a", 0, 0, 0.8125], ["Al", "9b", 0.1667, 0.8333, 0.3957], ["Al", "9b", 0.1665, 0.8335, 0.8961]], "relaxed_in": "r²SCAN", "starting_structure": "a calculated one from the Alexandria database"}, "ground_state": {"method": "r²SCAN", "program": "dft", "energy_above_hull_meV_per_atom": 4, "magnetic_order": "none"}, "notes_on_the_results": {"notes": ["The plasma frequency is 1.66 eV in the ab plane and 1.67 along c, with a root mean square of 1.67. On their own k-mesh, these sums have 0.17 states per eV and atom at the Fermi level.", "The resistivity times λ is 66.7 × 10⁻¹⁶ Ω m² in the ab plane and 66.6 along c, with a harmonic mean of 66.7."]}, "run_times": {"this_property": ["r²SCAN single point with band energies (12 atoms, 256 k-points, bands at 48 k-points): 12 s on 4 vCPUs (AMD EPYC).", "r²SCAN single point with band energies, 8 runs (12 atoms, 256 k-points): from 12 s (bands at 320 k-points) to 39 s (bands at 1,943 k-points) on 16 vCPUs, summing to 3.0 min.", "BoltzTraP2, band interpolation and Boltzmann transport, 5 runs (12 atoms): from 3 s (5 bands, 48 irreducible k-points) to 24 s (6 bands, 1,943 irreducible k-points) on 4 vCPUs, summing to 39 s.", "Together these used 51 vCPU-minutes."]}}